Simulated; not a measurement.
{"formula": "NaBaVF6", "space_group": "P312", "property": "magnetic ground state among collinear orders", "method": {"name": "r²SCAN+U (U = 1 eV on V)", "program": "dft", "known_error": "On oxides and halides with a U in our tests, it told rightly whether a magnet has a net moment or is an antiferromagnet in 158 of 184, missed measured ordered moments by 0.3 μB on average, and gave an order to 10 of 11 that really have none. Its competing phases and elements may have used any of our builds. Put on one zero, their energies agreed within 0.13 meV per atom in nine of ten, but about one magnetic run in fifty ended in another state."}, "notes": ["The moments are spins alone, and a site's is that within a sphere whose radius is about 0.4 of its atom's shortest bond.", "In our tests on five chlorides and bromides, the gap in r²SCAN with a U was up to 1.5 eV too narrow. We have tested no fluoride, whose gap may be several eV too narrow."], "caution": "Some of these results are doubtful; see the notes after them.", "structure": {"cell": {"a": 5.607, "c": 5.421}, "sites": [["Na", "1a", 0, 0, 0], ["Ba", "1d", "1/3", "2/3", 0.5], ["V", "1e", "2/3", "1/3", 0], ["F", "6l", 0.3754, 0.0535, 0.7952]], "relaxed_in": "r²SCAN+U (U = 1 eV on V)", "starting_structure": "a calculated one from the Alexandria database"}, "values": {"magnetic_order": "ferromagnetic", "kind_of_order_is_decided_in_this_method": false, "net_moment_μB_per_formula_unit": 2.0, "magnetisation_T": 0.16, "site_moments_μB": {"V": 1.55}}, "ground_state": {"method": "r²SCAN+U", "program": "dft", "energy_above_hull_meV_per_atom": 26}, "notes_on_the_results": {"notes": ["The lowest orders that were compared lie within 1 meV per magnetic atom of each other, so in this method the crystal would order only below about 10 K, if at all, unless other pairs of spins couple more strongly.", "The crystal lies 26 meV per atom above another structure of this formula, one from the Materials Project in space group Pna2_1.", "The magnetic order is undecided, since the lowest states are too close to rank with confidence. One of them has opposed spins and no net moment, and the values are for another.", "This is the lowest state found from five collinear starts. With the full k-points, and relaxed only where that promised a gain, the best other state, in which the share of V–V pairs that are opposed is all at 5.42 Å and 2/3 at 5.61 Å, lies within 0.1 meV per V of it.", "The electrons with a U may settle in several states, and this is the lowest that a search found in this cell."]}}